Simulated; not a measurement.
{"formula": "Rb3Br2Cl", "space_group": "Immm", "property": "electric field gradients and quadrupole couplings", "method": {"name": "r²SCAN+rVV10", "program": "dft", "known_error": "In our tests on 74 crystals, 83 quadrupole couplings of various elements lay typically 10% from the measured ones, and within 25% four times in five, though small ones can be far off."}, "notes": ["The gradients are for atoms at rest. Vzz is the tensor's principal value of largest size. A coupling is the size of eQVzz/h, for the isotope's tabulated quadrupole moment Q (Stone, IAEA, INDC(NDS)-0833, 2021). A site's number counts its element's sites in the structure's order.", "The remaining notes are on the crystal's structure and ground state.", "The gap of a halide in r²SCAN+rVV10 is typically 25 to 35% too narrow, by our tests."], "structure": {"cell": {"a": 4.766, "b": 6.757, "c": 14.318}, "sites": [["Rb", "2a", 0, 0, 0], ["Rb", "4i", 0, 0, 0.3411], ["Br", "4j", 0.5, 0, 0.1689], ["Cl", "2d", 0.5, 0, 0.5]], "relaxed_in": "r²SCAN+rVV10", "starting_structure": "a calculated one from the Alexandria database"}, "values": {"sites": {"Rb1": {"Vzz_1e21_V_per_m2": 0.91, "asymmetry": 0.7, "isotope": "87Rb", "quadrupole_coupling_size_MHz": 2.93, "highest_NQR_line_MHz": 1.58}, "Rb2": {"Vzz_1e21_V_per_m2": 0.33, "asymmetry": 0.71, "isotope": "87Rb", "quadrupole_coupling_size_MHz": 1.08, "highest_NQR_line_MHz": 0.583}, "Br": {"Vzz_1e21_V_per_m2": 0.51, "asymmetry": 0.29, "isotope": "79Br", "quadrupole_coupling_size_MHz": 3.8, "highest_NQR_line_MHz": 1.93}, "Cl": {"Vzz_1e21_V_per_m2": -0.42, "asymmetry": 0.66, "Vzz_axis": "along c", "isotope": "35Cl", "quadrupole_coupling_size_MHz": 0.834, "highest_NQR_line_MHz": 0.447}}}, "ground_state": {"method": "r²SCAN+rVV10", "program": "dft", "energy_above_hull_meV_per_atom": 8, "magnetic_order": "none"}, "notes_on_the_results": {"notes": ["By Löwdin's projections, Cl's p orbital along the axis of Vzz holds 1.94 electrons, and the two across it 1.94 each on average. These counts move charge from anions to cations, so they compare only between sites with like neighbours, and to about 0.03 electron. In our tests an imbalance of under 0.2 electron followed the gradient poorly."]}, "run_times": {"this_property": ["r²SCAN+rVV10 single point with electric field gradients (6 atoms, 160 k-points): 19 s on 4 vCPUs (Intel Xeon).", "r²SCAN+rVV10 single point (6 atoms, 160 k-points): 23 s on 4 vCPUs (Intel Xeon).", "Together these used 2.8 vCPU-minutes."]}}